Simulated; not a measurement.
{"formula": "HgCd2Se3", "space_group": "Cc", "property": "point defect", "of": {"defect": "F on Se's site", "site": ["Se", "4a", 0.3732, 0.4159, 0.1234]}, "method": {"name": "r²SCAN+rVV10 supercell at one k-point, searched from several starting structures in PBEsol, corrected for its size, and set against HSE06's band edges", "program": "VASP 6.6.1, with our DFT code for the band edges and the permittivity, and pydefect 0.10.1 for the correction", "known_error": "Twenty donors' levels were 0.15 eV from measured ones on average, but the seven deeper than 0.1 eV were 0.4 off and the worst 1.4; formation energies were 0.5 eV off for Schottky and Frenkel pairs, nearly all in halides, and a like calculation of neutral oxygen vacancies was 0.8 eV off."}, "notes": ["F₂ is taken as no richer than at 1000 K and 1 bar, and all else is at 0 K.", "Only the nearest neighbours are listed, so longer bonds may be left out.", "The remaining notes are on the crystal's structure and ground state.", "With spin–orbit coupling a gap in r²SCAN+rVV10 is usually too narrow, so it needn't be nearer the real one than the gap without."], "caution": "Some of these results are doubtful; see the notes after them.", "structure": {"cell": {"a": 7.488, "b": 12.97, "c": 7.495, "beta": 109.52}, "sites": [["Hg", "4a", 0, 0.0839, 0], ["Cd", "4a", 0.0005, 0.25, 0.5007], ["Cd", "4a", 0.4986, 0.083, 0.5007], ["Se", "4a", 0.3732, 0.4159, 0.1234], ["Se", "4a", 0.3744, 0.2486, 0.627], ["Se", "4a", 0.3773, 0.0836, 0.127]], "relaxed_in": "r²SCAN+rVV10", "starting_structure": "a calculated one from the Alexandria database"}, "values": {"host_band_gap_eV": 0.94, "stable_charges": [1, 0], "transition_levels": [{"charges": "+1/0", "above_valence_band_eV": 0.93, "below_conduction_band_eV": 0.01, "kind": "shallow donor"}], "formation_energy_with_fermi_level_at_valence_band_top_eV": {"+1": 0.23, "0": 1.16, "-1": 2.31}, "formation_energy_with_fermi_level_in_mid_gap_eV": 0.7, "growth_for_these_energies": {"favours_the_defect": "most", "chemical_potentials_from_elements_at_0_K_eV": {"F": -3.32, "Se": -0.51}, "in_equilibrium_with": ["the phases into which the crystal would decompose, in its place", "elemental Hg", "solid CdSe from the Materials Project", "solid CdF₂ from the Materials Project"]}}, "ground_state": {"method": "r²SCAN+rVV10", "program": "our DFT code", "energy_above_hull_meV_per_atom": 12, "magnetic_order": "none"}, "notes_on_the_results": {"notes": ["Charges from +1 to −1 were calculated, in a supercell of 48 atoms whose images lie 11.4 Å apart. There, at one mean-value k-point, away from Γ, VASP relaxed twelve defect structures with PBEsol, and then, with r²SCAN+rVV10, the best at each charge that the defect held. A relaxation stops, often at its first step in the second functional, once it is predicted to gain under 4 meV more in the first or 8 meV in the second, and that gain is counted. One that runs out of steps may have up to 50 meV left. The size correction (after Kumagai and Oba) uses a static permittivity of 12.6 to 13.7 by axis, from our DFT code's perturbation theory with r²SCAN. That functional gives this crystal a direct gap of only 0.48 eV, so the permittivity is a rough one, from a coarse k-mesh that avoids the points of high symmetry. Of three sites it is on the one that is lowest at a charge of +1, by 0.13 and 0.14 eV in PBEsol. Its other charges were started only there, and on another site its levels may differ.", "Aligned by the mean electrostatic potential, HSE06's valence-band top lies 0.25 eV below r²SCAN+rVV10's, and its conduction-band bottom 0.26 eV above r²SCAN+rVV10's, whose gap is 0.42 eV with the supercell's settings. These values leave out spin–orbit coupling, which narrows the ground state's gap by 0.10 eV. Unless it is said below, a deep level stays put while those edges move, so its depth changes by that edge's shift.", "The level (+1/0) is shallow: no deeper state of its electron was found by a search that began in PBEsol, and a hydrogen-like model with a calculated band mass of 0.076 free-electron masses binds it by under 0.01 eV. No negative state was found to be stable in the gap (though the crossing (+1/−1) lies only 0.10 eV inside the conduction band).", "At a charge of +1, it has 2 Cd at 2.20 Å, where Se had 2 Cd at 2.64 Å and 2 Hg at 2.66 Å (of which 2 Hg are now 3.52 to 3.67 Å away), and lies 0.6 Å off the site.", "At a charge of −1 it or the atoms near it can rearrange, but the best such structure that was found misses being stable by 0.21 eV where it comes nearest: it has 2 Cd at 2.20 Å, where Se had 2 Cd at 2.64 Å and 2 Hg at 2.66 Å (of which 2 Hg are now 2.95 to 3.00 Å away), and lies 1.2 Å off the site, and 2 Hg atoms have moved 0.8 to 0.9 Å towards the defect's site.", "These energies put the crystal 12 meV per atom above its competing phases of other formulas, which is within the functional's error, so it is taken as level with them, which narrows the chemical potentials' range or fixes them.", "The remaining notes are on the crystal's structure and ground state.", "In r²SCAN+rVV10, a gap as narrow as this crystal's is often half the real one, or less."]}, "run_times": {"this_property": ["Our DFT code, r²SCAN single point, 2 runs (12 atoms): 16 s (3×3×3 k-mesh) and 46 s (5×5×5 k-mesh) on 4 vCPUs (AMD EPYC).", "Our DFT code, r²SCAN single point with band energies (12 atoms, 84 k-points, bands at 136 k-points): 34 s on 16 vCPUs (AMD EPYC).", "Our DFT code, r²SCAN single point with band energies, 2 runs (12 atoms): 28 s (63 k-points, bands at 4 k-points) and 34 s (84 k-points, bands at 5 k-points) on 4 vCPUs (AMD EPYC).", "Our DFT code, HSE06 single point (12 atoms, 60 k-points): 2.1 min on 32 vCPUs (AMD EPYC).", "Our DFT code, r²SCAN DFPT permittivity and Born charges with their ground state (12 atoms, 3×3×3 k-mesh): 4.6 min on 16 vCPUs (AMD EPYC).", "Our DFT code, r²SCAN DFPT Γ-point phonons with their ground state (12 atoms, 3×3×3 k-mesh): 34 min on 16 vCPUs (AMD EPYC).", "pydefect, finite-size charge corrections, 11 runs: 2 to 3 s each on 4 vCPUs, summing to 24 s.", "Its runs, timed or not, include those on the perfect crystal, and any on an element, but not those behind its hull of competing phases."]}}